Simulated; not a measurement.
{"formula": "La3Rh3Sn", "space_group": "Cmcm", "property": "relaxed structure and formation energy", "method": {"name": "r²SCAN", "program": "dft", "known_error": "On alloys and other crystals with few anions or none in our tests, it missed measured formation enthalpies by 0.05 eV per atom and volumes by 1.5% on average. Its competing phases and elements may have used any of our builds. Put on one zero, their energies agreed within 0.13 meV per atom in nine of ten, but about one magnetic run in fifty ended in another state."}, "notes": ["A learned potential took the relaxation's first steps, and DFT finished it. No distortion of lower symmetry was looked for, except any that an order of spins or orbitals brings, so the crystal may be unstable against one.", "The values with spin–orbit coupling rest on a further run, with no atom moved. All the others leave it out.", "The hull is built from a list of measured and predicted phases of these elements, in the same method. Most of those were relaxed by a learned potential and then loosely by DFT, which in a few left the potential's cell as it was.", "In our tests the cohesive energies of 22 transition metals missed by 0.4 eV per atom on average, and a compound carries its elements' errors in proportion.", "The states at the Fermi level are averaged over about 0.1 eV.", "A label such as La1 counts that element's sites, in the structure's order.", "The formation energy is relative to double hcp La, fcc Rh and grey Sn.", "Our list of phases has no other structure of this formula, so none was compared.", "r²SCAN puts grey tin, the reference for Sn, about 0.1 eV per atom too far below white tin, the metal (against the real difference in Mehl et al., arXiv:2010.07168). So a metal's formation energy can be about 0.1 eV too high for each Sn atom, as our fit to measured intermetallics also finds, with a wide scatter. That changes its energy above the hull only where elemental Sn is a competing phase."], "values": {"formation_energy_eV_per_atom": -0.797, "energy_above_hull_meV_per_atom": 69, "cohesive_energy_eV_per_atom": 5.28, "band_gap_eV": 0.0, "states_at_fermi_level_per_eV_per_atom": 0.84, "unenhanced_sommerfeld_coefficient_mJ_per_K2_per_mol_of_atoms": 1.98, "density_g_per_cm3": 8.5, "volume_Å3_per_atom": 23.55, "magnetic_order": "none", "formation_energy_with_spin_orbit_eV_per_atom": -0.796, "band_gap_with_spin_orbit_eV": 0.0, "states_at_fermi_level_with_spin_orbit_per_eV_per_atom": 0.84, "dimensions_of_bonding": 3, "is_polar": false, "nearest_neighbours_Å": {"Rh–Sn": 2.75, "La–Rh": 2.77}, "neighbours": {"La1": "7 Rh (1 at 2.77, 4 at 3.27 and 2 at 3.34 Å), 2 Sn at 3.46 Å and 6 La (2 at 3.60 and 4 at 3.79 Å)", "La2": "6 Rh at 2.93 to 3.17 Å, 3 Sn (1 at 3.41 and 2 at 3.42 Å) and 5 La (1 at 3.60 and 4 at 3.79 Å)", "Rh1": "7 La (1 at 2.77, 4 at 3.10 and 2 at 3.34 Å) and 2 Rh at 2.77 Å", "Rh2": "2 Sn at 2.75 Å, 2 Rh at 2.77 and 3.08 Å and 6 La at 2.93 to 3.27 Å", "Sn": "4 Rh at 2.75 Å and 8 La (2 at 3.41, 4 at 3.42 and 2 at 3.46 Å) [distorted icosahedron]"}, "lowest_mixture_of_other_formulas": [{"formula": "LaRh", "space_group": "P6_3/mmc", "share_of_atoms": 0.571, "formation_energy_eV_per_atom": -0.812, "structure_is_from": "Alexandria"}, {"formula": "LaRhSn", "space_group": "P-62m", "share_of_atoms": 0.429, "formation_energy_eV_per_atom": -0.937, "structure_is_from": "the Materials Project"}], "energy_above_that_mixture_meV_per_atom": 69}, "structure": {"cell": {"a": 4.567, "b": 10.435, "c": 13.839}, "sites": [["La", "4c", 0, 0.0127, 0.25], ["La", "8f", 0, 0.2973, 0.1032], ["Rh", "4c", 0, 0.7468, 0.25], ["Rh", "8f", 0, 0.4132, 0.5899], ["Sn", "4a", 0, 0, 0]], "relaxed_in": "r²SCAN", "before_relaxation": {"source": "a calculated one from the Alexandria database", "space_group": "Cmcm", "cell": {"a": 4.559, "b": 10.614, "c": 13.757}, "sites": [["La", "4c", 0, 0.0176, 0.25], ["La", "8f", 0, 0.2978, 0.1038], ["Rh", "4c", 0, 0.7504, 0.25], ["Rh", "8f", 0, 0.413, 0.5913], ["Sn", "4a", 0, 0, 0]]}}, "notes_on_the_results": {"notes": ["No lower state came from starting with parallel or opposed spins."]}, "run_times": {"relaxation_and_ground_state": ["The learned potential PET-MAD, first guess at the structure, which DFT may not use (14 atoms): 13 s on 4 vCPUs (AMD EPYC).", "r²SCAN single point, 6 runs (14 atoms): from 18 s (96 k-points, light settings) to 88 s (30 k-points, spin-polarised) on 4 vCPUs, summing to 6.2 min.", "r²SCAN single point, 5 runs: from 13 s (14 atoms, 288 k-points) to 62 s (28 atoms, 48 k-points, spin-polarised, light settings) on 16 vCPUs, summing to 2.4 min.", "r²SCAN relaxation (14 atoms, 180 k-points, 8 steps): 26 s on 16 vCPUs (AMD EPYC).", "r²SCAN single point with band energies (14 atoms, 180 k-points, bands at 147 k-points): 28 s on 16 vCPUs (AMD EPYC).", "r²SCAN single point with density of states (14 atoms, 96 k-points, 768-point k-mesh for the density of states): 20 s on 16 vCPUs (AMD EPYC).", "r²SCAN+SOC single point with density of states (14 atoms, 96 k-points, 768-point k-mesh for the density of states): 84 s on 16 vCPUs (AMD EPYC).", "Together these used 1.8 vCPU-hours."]}}